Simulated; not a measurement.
{"series": "HCl* → Cl* + H* on Ru(0001)", "what_changes": "the layer that covers the face", "about": "These values are gathered from the members' own records, and the series may have further members that aren't given here. A pair of members is compared in the methods that have both. The methods disagree on it if two put it in opposite orders, each by more than any stated margin, and it's otherwise too close to tell if one is within that margin. Signs are counted likewise. A percentage is null where the mean size is within the margin. Agreement between methods doesn't show that they're right.", "quantities": [{"quantity": "the top above the free molecule, in eV", "methods_and_checks": ["Plane-wave PAW DFT. rev-vdW-DF2 made the structures and vibrations, from starts that learned potentials proposed, and r²SCAN+rVV10, optB88-vdW and RPBE are single points on those structures. optB88-vdW is close kin to rev-vdW-DF2, so their agreement shows little. RPBE has no dispersion, so it binds large fragments too weakly, to the slab and to each other. A star marks what is adsorbed. Energies are electronic, with no zero-point energy unless they say so. PET-MAD ran with D3 dispersion. A covered cell keeps its whole layer, and no barrier to getting through that is counted. Against 15 barriers of small molecules on Ru, Rh, Ir and NiAl, derived from measurements (three are those of functionals that match molecular beams, one of them RPBE), the mean absolute error was 0.41 eV (46% of the mean size) in rev-vdW-DF2, 0.50 (55%) in r²SCAN+rVV10, 0.35 (39%) in optB88-vdW and 0.16 (18%) in RPBE. On average rev-vdW-DF2 put the 7 from the gas 0.56 eV (77%) too low, the 5 splittings on the surface 0.29 eV (31%) too low and the 3 recombinations 0.28 eV (22%) too high. In rev-vdW-DF2, 29 differences between them of over 0.2 eV (0.87 on average) were 58% off, and 86% had the right sign. So rev-vdW-DF2 missed our pass mark (0.2 eV and 25%, with differences under 50% off and 85% right in sign). RPBE met it. Trends between faces are barely tested. No measured case had a halogen, a precursor or a large ligand, or was on Mo or a silicide. That check is of clean faces. Among spectators only two values were checked, water's binding among O on Ru and CO's barrier to burning among O on Rh (with 0.44 of a layer, against the measured 0.5), and the mean absolute error was 0.18 eV (20% of the mean size) in rev-vdW-DF2, 0.33 (37%) in r²SCAN+rVV10, 0.18 (21%) in optB88-vdW and 0.27 (30%) in RPBE. These are too few for a pass."], "members": [{"member": "none", "note": "In DFT a rough band between a minimum of the reactants and one of the products showed no saddle above both, so the top is the highest minimum on it.", "rev-vdW-DF2": -0.22, "r²SCAN+rVV10": -0.28, "optB88-vdW": -0.25, "RPBE": 0.04}, {"member": "Cl*, 7 in the cell, or 6.9 a nm²", "note": "The saddle's mode hardly changes the reacting Cl–H distance, so it's mainly another motion, such as a turn, a slide or an approach to the slab. Its own record lists doubts.", "rev-vdW-DF2": 0.07, "r²SCAN+rVV10": -0.04, "optB88-vdW": 0.1, "RPBE": 0.85}, {"member": "Cl*, 8 in the cell, or 7.9 a nm²", "note": "Its own record lists doubts.", "rev-vdW-DF2": 0.3, "r²SCAN+rVV10": 0.25, "optB88-vdW": 0.27, "RPBE": 1.03}], "agreement": {"margin": 0.05, "all methods but RPBE": {"on_each_member's_sign": {"agree": 2, "disagree": 0, "too_close_to_tell": 1}, "on_each_pair's_order": {"agree": 3, "disagree": 0}}, "all methods": {"on_each_member's_sign": {"agree": 1, "disagree": 0, "too_close_to_tell": 2}, "on_each_pair's_order": {"agree": 3, "disagree": 0}}, "r²SCAN+rVV10 against rev-vdW-DF2": {"on_each_member's_sign": {"agree": 2, "disagree": 0, "too_close_to_tell": 1}, "on_each_pair's_order": {"agree": 3, "disagree": 0}, "mean_difference": -0.0733, "mean_absolute_difference_as_percent_of_the_mean_size": 37.3, "mean_absolute_difference_in_changes_between_members_as_percent_of_their_mean_size": 11.5}, "optB88-vdW against rev-vdW-DF2": {"on_each_member's_sign": {"agree": 3, "disagree": 0}, "on_each_pair's_order": {"agree": 3, "disagree": 0}, "mean_difference": -0.01, "mean_absolute_difference_as_percent_of_the_mean_size": 15.3, "mean_absolute_difference_in_changes_between_members_as_percent_of_their_mean_size": 11.5}, "RPBE against rev-vdW-DF2": {"on_each_member's_sign": {"agree": 2, "disagree": 0, "too_close_to_tell": 1}, "on_each_pair's_order": {"agree": 3, "disagree": 0}, "mean_difference": 0.59, "mean_absolute_difference_as_percent_of_the_mean_size": 300.0, "mean_absolute_difference_in_changes_between_members_as_percent_of_their_mean_size": 100.0}}}]}